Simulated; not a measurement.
{"formula": "NbCuZnAl", "space_group": "Pmmm", "property": "orbital make-up of the electronic states", "method": {"name": "r²SCAN, with Löwdin's projections of the states", "program": "our DFT code", "known_error": "In our tests on 61 crystals, our DFT code and VASP agreed within 0.05 eV on a centre and 1 point on a share nine times in ten, but another choice of orbitals often changes a share by 10 to 60% of itself, and typically moves a centre by 0.1 eV, or by 0.3 for an early metal's d and 0.7 for a metal's p."}, "notes": ["Our DFT code projects the states on free atoms' orbitals, made orthogonal by Löwdin's method, and our own script averages over energy, so counts and shares are approximate.", "A shell's centre is the mean energy of the middle 80% of its filled states, over all its element's atoms, and its marks are the means around their 10% and 90% points. Its count includes its share of the bonds, so a formally empty shell has one too.", "In our tests against measurement (in arXiv:1505.05245 and arXiv:2007.11150), r²SCAN put the d states of Zn and Cd 1.6 to 3.2 eV too high.", "Energies are from the Fermi level, and states are counted down to −12 eV, or −17 for Nb 4d, Zn 3d and Al 3p. A shell may have gaps between its marks, so its centre is a mean and needn't be a level. Weight in a distant band can pull a mark far out, and the centre too.", "Densities of states are of both spins, and are converged to about 5%, except beside narrow peaks and in dips. Those at the Fermi level are averaged over about 0.1 eV, so beside a steep edge they take in its tail.", "The rest of the states lies in shells that aren't named, such as most elements' outer s, or in no orbital, as between the atoms. Most metals' empty p shells aren't projected on, so their neighbours' counts and shares take in part of that weight."], "values": {"filled_shells": {"Nb 4d": {"electrons_per_atom": 4.9, "centre_eV": -1.96, "lower_mark_eV": -5.3, "upper_mark_eV": -0.4}, "Cu 3d": {"electrons_per_atom": 9.7, "centre_eV": -2.98, "lower_mark_eV": -3.9, "upper_mark_eV": -1.7}, "Zn 3d": {"electrons_per_atom": 9.9, "centre_eV": -7.23, "lower_mark_eV": -7.4, "upper_mark_eV": -6.8}, "Al 3p": {"electrons_per_atom": 2.5, "centre_eV": -3.26, "lower_mark_eV": -6.9, "upper_mark_eV": -0.9}}, "states_at_the_fermi_level_per_eV_per_atom": 0.4, "mean_states_per_eV_per_atom_in_ranges_from_the_fermi_level": {"−1.5 to 0 eV": 0.72, "−0.3 to 0 eV": 0.46, "0 to 0.3 eV": 0.35, "0 to 1.5 eV": 0.26}, "shares_at_the_fermi_level_percent": {"Nb 4d": 72, "Cu 3d": 9, "Al 3p": 8, "Zn 3d": 1, "the rest": 10}, "states_at_the_fermi_level_per_eV_per_atom_of_its_element": {"Nb 4d": 1.14, "Cu 3d": 0.15, "Zn 3d": 0.017, "Al 3p": 0.12}}, "structure": {"cell": {"a": 3.796, "b": 3.882, "c": 3.959}, "sites": [["Nb", "1a", 0, 0, 0], ["Cu", "1g", 0, 0.5, 0.5], ["Zn", "1d", 0.5, 0, 0.5], ["Al", "1f", 0.5, 0.5, 0]], "relaxed_in": "r²SCAN", "starting_structure": "a calculated one from the Alexandria database"}, "ground_state": {"method": "r²SCAN", "program": "our DFT code", "energy_above_hull_meV_per_atom": 81, "magnetic_order": "none"}, "notes_on_the_results": {"notes": ["Within 1.5 eV of the Fermi level the density of states, per eV and atom and averaged over about 0.1 eV, is highest (1.00) at −1.20 eV. It stays above half of that from −2.33 to −0.23 eV, which reaches beyond those 1.5 eV. Within 1.5 eV of the Fermi level it is lowest (0.18) at +1.10 eV."]}, "run_times": {"this_property": ["Our DFT code, r²SCAN single point with density of states (4 atoms, 9×9×9 k-mesh, 17×17×17 k-mesh for the density of states): 17 s on 4 vCPUs (AMD EPYC)."]}}